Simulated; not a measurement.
{"formula": "Sn5(BF4)F9", "space_group": "P2_1/c", "property": "point defect", "of": {"defect": "Si on B's site"}, "method": {"name": "r²SCAN+rVV10 supercell at one k-point, searched from several starting structures in PBEsol, relaxed in VASP, given its energies by single points in our DFT code, corrected for its size, and set against HSE06's band edges", "program": "VASP 6.6.1 for the supercells' structures, with our DFT code for their energies, our DFT code for the band edges and the permittivity, and pydefect 0.10.1 for the correction", "known_error": "Twenty donors' levels were 0.15 eV from measured ones on average, but the seven deeper than 0.1 eV were 0.4 off and the worst 1.4; formation energies were 0.5 eV off for Schottky and Frenkel pairs, nearly all in halides, and a like calculation of neutral oxygen vacancies was 0.8 eV off. All those tests but the oxygen vacancies' had VASP's energies for the supercells, and not our DFT code's. The cells weren't relaxed again in our DFT code, which would usually change the energies only slightly."}, "notes": ["Charges from +1 to −3 were calculated, in a supercell of 152 atoms whose images lie 13.8 Å apart. There, at one mean-value k-point, away from Γ, VASP relaxed 18 defect structures with PBEsol, and then, with r²SCAN+rVV10, the best at each charge that the defect held. A relaxation stops, often at its first step in the second functional, once it is predicted to gain under 4 meV more in the first or 8 meV in the second, and that gain is counted. One that runs out of steps may have up to 50 meV left. The size correction (after Kumagai and Oba) uses a static permittivity of 10.8 to 17.4 by axis.", "The remaining notes are on the crystal's structure and ground state.", "The gap of a halide in r²SCAN+rVV10 is typically 25 to 35% too narrow, by our tests."], "caution": "Some of these results are doubtful; see the notes after them.", "values": {"host_band_gap_eV": 4.92, "stable_charges": [1], "further_charges_may_be_stable": true, "transition_levels": [], "formation_energy_with_fermi_level_at_valence_band_top_eV": {"+1": -1.38}, "formation_energy_with_fermi_level_in_mid_gap_eV": 1.09, "growth_for_these_energies": {"favours_the_defect": "most", "chemical_potentials_from_elements_at_0_K_eV": {"Si": -2.71, "B": -1.67}, "in_equilibrium_with": ["elemental Sn", "solid Sn₃(BF₄)F₅ from the Materials Project", "solid SnF₂ from our own calculations", "solid SnSiF₆ (structure by analogy)"]}}, "structure": {"cell": {"a": 13.453, "b": 7.546, "c": 13.801, "beta": 119.36}, "sites": [["Sn", "4e", 0.0517, 0.109, 0.3423], ["Sn", "4e", 0.1251, 0.5961, 0.5054], ["Sn", "4e", 0.2348, 0.084, 0.6811], ["Sn", "4e", 0.2982, 0.6096, 0.8183], ["Sn", "4e", 0.3791, 0.16, 0.9984], ["B", "4e", 0.4237, 0.6989, 0.1328], ["F", "4e", 0.0132, 0.1396, 0.9541], ["F", "4e", 0.078, 0.0908, 0.6834], ["F", "4e", 0.1179, 0.0162, 0.5026], ["F", "4e", 0.1452, 0.6229, 0.8242], ["F", "4e", 0.1934, 0.0307, 0.1639], ["F", "4e", 0.2017, 0.6952, 0.176], ["F", "4e", 0.2266, 0.1545, 0.0014], ["F", "4e", 0.2713, 0.1677, 0.3666], ["F", "4e", 0.3038, 0.5249, 0.3711], ["F", "4e", 0.3645, 0.6373, 0.6088], ["F", "4e", 0.3555, 0.5749, 0.0509], ["F", "4e", 0.445, 0.6388, 0.2362], ["F", "4e", 0.4741, 0.2244, 0.3688]], "relaxed_in": "r²SCAN+rVV10", "starting_structure": "a calculated one from the Materials Project"}, "ground_state": {"method": "r²SCAN+rVV10", "program": "our DFT code", "energy_above_hull_meV_per_atom": 0, "magnetic_order": "none"}, "notes_on_the_results": {"notes": ["Aligned by the mean electrostatic potential, HSE06's valence-band top lies 0.38 eV below r²SCAN+rVV10's, and its conduction-band bottom 0.36 eV above r²SCAN+rVV10's, whose gap is 4.19 eV with the supercell's settings. These values leave out spin–orbit coupling, which narrows the ground state's gap by 0.03 eV. Unless it is said below, a deep level stays put while those edges move, so its depth changes by that edge's shift.", "The formation energies and levels are from single points in our DFT code with r²SCAN+rVV10, at the same k-point, on the structures that VASP relaxed: the perfect cell's and the defect's at charges of +1, 0, −1, −2 and −3, and also as the trapped electron distorts it. The elements' energies are our DFT code's too, as the chemical potentials are. The structures, the spins, the orbitals that decide which states count and the relaxation that follows a capture are VASP's. So are r²SCAN's own gap and band edges above.", "At a charge of +1, it has 5 F at 1.61 to 1.69 Å, where B had 4 F at 1.39 to 1.42 Å, and lies 0.3 Å off the site, and 2 F atoms have moved 1.2 to 1.6 Å off their sites. At a charge of −1, it has 4 F at 1.65 to 1.76 Å, where B had 4 F at 1.39 to 1.42 Å, and lies 0.6 Å off the site, and one F atom has moved 1.4 Å off its site. At a charge of −3, it has 4 F at 1.65 to 1.79 Å, where B had 4 F at 1.39 to 1.42 Å, and lies 0.6 Å off the site, and 3 F atoms have moved 1.4 to 1.8 Å off their sites.", "The following capture's numbers are only for information, and aren't settled, since the energy of one of its two charges isn't. At a charge of 0 the defect can capture a hole from the valence-band top, which frees 3.45 eV. The atoms then move, by 12.4 amu^½ Å in mass-weighted distance, and give 2.17 eV to phonons, so the emission peaks at 1.28 eV. Of that relaxation, 0.39 eV is the correction for the cell's size, mostly for the ions' polarisation beyond it. The motion and its forces are only those within the cell. By the forces that set off that motion, the phonons' mean energy is 26 meV, and so the Huang–Rhys factor is 84. That makes the band 0.56 eV wide at half its height in the cold, and 0.82 eV at 300 K. The two states' parabolas cross 0.19 eV up, which is the classical barrier to capture without light. Any error in HSE06's gap passes into these energies. This capture is at the level (+1/0), 3.45 eV above the valence-band top and 1.47 eV below the conduction-band bottom. That isn't among the levels above, since the state at a charge of 0 misses being stable by 0.12 eV where it comes nearest. In that state the electron traps itself. It is shared by two Sn, which close from 3.77 to 3.24 Å and hold 53% and 24% of its orbital.", "At a charge of −3 at least one starting structure didn't settle, or rearranged the whole cell, and is left out.", "At a charge of −1, but for the move of the conduction-band bottom to HSE06's, electrons are bound hardly more deeply than in the perfect crystal, if at all, and may lie on the host. So that charge isn't counted. At a charge of −3, but for the move of the conduction-band bottom to HSE06's, electrons are bound hardly more deeply than in the perfect crystal, if at all, and may lie on the host. So that charge isn't counted. Whether a charge more negative than +1 is stable isn't known, since that turns on an energy that this method can't give.", "These numbers aren't settled, and are only for information. With the Fermi level at the valence-band top, the formation energy came out at 2.08 eV at a charge of 0, 5.30 eV at −1, 9.35 eV at −2 and 12.84 eV at −3. Counted from the valence-band top, the runs put the level (+1/−1) at 3.34 eV and the level (−1/−3) at 3.77 eV.", "F₂ is taken as no richer than at 1000 K and 1 bar, and all else is at 0 K. With the Fermi level less than 1.38 eV above the valence-band top its energy is below zero, so it would form until it had pushed the Fermi level back. The supercell's shape and volume were held, and the strain around this Si reaches its images, so the formation energies may be too high or too low.", "Only the nearest neighbours are listed, so longer bonds may be left out. HSE06 often makes so wide a gap too narrow, by a few tenths of an eV or, in the widest, by over 2 eV, so levels may lie further from one edge or both than is given, and one just inside the true gap may be missed. The edges' error also passes into the formation energies of charged states, and of those with a shallow or localised carrier.", "The remaining notes are on the crystal's structure and ground state.", "The crystal's relaxation moved far from the starting structure."]}, "run_times": {"this_property": ["Our DFT code, r²SCAN single point, 2 runs (76 atoms): 9 s (9 k-points) and 35 s (45 k-points) on 16 vCPUs (AMD EPYC).", "Our DFT code, r²SCAN single point with band energies, 4 runs (76 atoms): from 26 s (24 k-points, bands at 4 k-points) to 70 s (9 k-points, bands at 52 k-points) on 16 vCPUs (AMD EPYC), summing to 3.1 min.", "Our DFT code, HSE06 single point with band energies (76 atoms, 9 k-points, bands at 3 k-points): 11 min on 32 vCPUs (AMD EPYC).", "Our DFT code, r²SCAN DFPT Γ-point phonons, permittivity and Born charges with their ground state (76 atoms, 9 k-points, further k-points of its own for the field's response): 6.0 min on 16 vCPUs (AMD EPYC).", "pydefect, finite-size charge corrections, 34 runs: 2 to 5 s each on 4 vCPUs, summing to 93 s.", "Our DFT code, r²SCAN+rVV10 single point, 7 runs (152 atoms, 1 k-point): from 59 s to 9.4 min (spin-polarised) on 4 vCPUs (Intel Xeon), summing to 31 min.", "Our DFT code, r²SCAN+rVV10 single point with band energies (76 atoms, 24 k-points, bands at 4 k-points): 4.6 min on 4 vCPUs (Intel Xeon).", "Our DFT code, r²SCAN+rVV10 single point with band energies (76 atoms, 24 k-points, bands at 12 k-points): 95 s on 16 vCPUs (Intel Xeon).", "Its runs, timed or not, include those on the perfect crystal, and any on an element, but not those behind its hull of competing phases."]}}